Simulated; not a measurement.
{"material": "amorphous C₆₂N₁₆Si₁₄H₈ at 2.370 g/cm³", "family": "covalent amorphous films", "design": {"base": "C", "second": "N", "second_percent": 16, "third": "Si", "third_percent": 14, "fourth": "H", "fourth_percent": 8, "packing": 76}, "nominal_atomic_percent": {"C": 62.0, "H": 8.0, "N": 16.0, "Si": 14.0}, "method": "One cell of this glass, which learned potentials quenched from the melt and DFT then relaxed. One cell's values scatter about the glass's. Springs hindered gas molecules from forming while it was hot, and where there is Si they also hinder any O from bonding to C or H. The density is an input. So fast a quench leaves far more dangling bonds than a real film has, and the composition may really crystallise or unmix. VASP then calculated the cells in r²SCAN+rVV10 at one k-point, without spin. A cell counts as relaxed if no force is over 0.15 eV/Å. A learned potential proposes how the ions follow a strain or a field, and directions in which it slides are pinned. That can leave one cell's modulus a fifth too high. The moduli are Voigt's averages, an upper bound. Neighbours are counted within 0.4 Å of the sum of their covalent radii but not across four-membered rings, and their means are over the atoms other than hydrogen. The mean bond length averages each kind of bond's median, and leaves out bonds to hydrogen. The formation energy is from the elements' crystals and molecules, whose runs had their own cutoff and k-meshes, with no correction. The electrons' responses are plain r²SCAN's. The spectrum is of independent electrons on a finer mesh, with the empty bands raised by HSE06's shift. The index is at 633 nm, from ε∞ in a finite field, with that spectrum's dispersion. A defect's absorption can pull a cell's index below √ε∞.", "check_against_measurements": {"summary": "Against measurements on deposited films, at their measured densities, this method's mean error, and its root-mean-square error in a change, were: Young's modulus 15% high and 31% (9 cases, and 4 with no value); index 31% high and 76% (10 cases, and 7 with no value); dielectric constant κ 4% low and 23% (13 cases, and 1 with no value). Over amorphous materials of all sorts, they were 1% high and 2% for 50 bond lengths, and 1% high and 13% for 53 coordination numbers. The index did no better than predicting no change. No formation energy or thermal conductivity was compared.", "properties": {"Young's modulus": {"bar": "missed, with an error in a change of 31%, against a bar of 22% and 143% for predicting no change", "least_change_taken_as_resolved": "37%"}, "dielectric constant κ": {"bar": "missed, with an error in a change of 23%, against a bar of 15% and 40% for predicting no change", "least_change_taken_as_resolved": "27%"}, "mean bond length": {"bar": "missed, with an error in a change of 2.7% among films, against a bar of 2% and 22% for predicting no change", "least_change_taken_as_resolved": "4%"}, "mean coordination number": {"bar": "missed, with an error in a change of 13% (15% among films), against a bar of 10% and 69% for predicting no change", "least_change_taken_as_resolved": "17%"}}, "failed": {"refractive index": "an error in a change of 76%, against a bar of 3.5% and 18% for predicting no change"}}, "atoms_in_the_cell": {"C": 64, "H": 8, "N": 16, "Si": 15}, "density_g_per_cm3": 2.37, "youngs_modulus_gpa": 198.316, "mean_coordination": 3.158, "mean_bond_length_angstrom": 1.579, "formation_energy_ev_per_atom": 0.202, "pressure_gpa": -1.351, "bulk_modulus_gpa": 133.896, "shear_modulus_gpa": 79.127, "failures": [], "structure_from_the_learned_potential": {"cubic_cell_side_angstrom": 9.988, "positions_angstrom": {"C": [[9.897, 7.224, 9.956], [4.549, 9.229, 1.716], [5.71, 1.306, 2.189], [8.704, 1.302, 4.156], [7.25, 5.509, 8.906], [2.817, 4.968, 8.736], [9.436, 0.123, 4.503], [3.563, 4.062, 7.953], [2.755, 8.154, 0.389], [3.019, 3.344, 6.884], [5.011, 3.887, 8.454], [5.202, 7.473, 0.197], [5.86, 8.369, 6.362], [6.681, 9.402, 0.63], [8.582, 6.438, 6.056], [4.92, 2.967, 9.685], [4.851, 6.199, 9.541], [6.508, 9.066, 5.4], [3.623, 2.559, 0.401], [6.728, 3.631, 2.172], [1.757, 2.581, 1.967], [7.895, 0.036, 0.078], [0.006, 9.629, 5.672], [3.711, 2.216, 6.224], [3.958, 9.335, 2.963], [3.437, 5.99, 9.413], [6.351, 6.935, 4.1], [5.535, 6.357, 5.07], [6.21, 4.721, 2.899], [6.109, 2.431, 0.119], [1.14, 6.483, 9.492], [3.336, 8.177, 3.687], [2.548, 6.815, 6.395], [3.159, 0.975, 6.102], [0.397, 4.272, 8.685], [5.095, 2.774, 4.195], [5.73, 6.909, 6.432], [5.286, 4.214, 3.9], [9.243, 9.696, 0.456], [5.098, 2.38, 5.631], [3.244, 8.697, 5.076], [1.364, 1.316, 1.601], [4.656, 7.907, 7.043], [3.346, 7.894, 6.258], [6.201, 2.437, 1.585], [3.213, 1.246, 0.08], [4.986, 1.543, 3.408], [0.254, 9.961, 7.056], [2.417, 6.934, 9.796], [8.021, 6.652, 2.425], [1.363, 5.162, 8.904], [2.098, 0.571, 0.655], [5.688, 0.037, 1.459], [5.72, 5.248, 9.029], [2.889, 3.305, 1.437], [0.293, 8.711, 0.291], [6.495, 8.06, 0.2], [4.195, 0.426, 3.836], [1.711, 9.139, 0.451], [4.14, 8.261, 0.759], [4.965, 5.103, 4.929], [9.259, 6.718, 5.034], [6.84, 6.083, 3.03], [3.559, 0.073, 5.095]], "H": [[2.323, 0.703, 6.725], [4.595, 7.936, 8.117], [1.206, 3.089, 2.745], [8.083, 7.962, 7.99], [4.374, 4.752, 5.762], [0.529, 9.035, 7.581], [0.457, 8.664, 5.484], [3.8, 0.722, 9.319]], "N": [[8.852, 1.738, 2.859], [9.098, 4.38, 1.084], [3.206, 4.522, 1.861], [8.568, 2.662, 8.807], [0.052, 3.442, 6.258], [8.937, 4.185, 3.924], [6.969, 8.22, 4.304], [9.585, 9.295, 3.316], [7.902, 1.91, 5.082], [7.244, 4.158, 6.436], [6.587, 1.435, 7.499], [1.687, 4.672, 4.373], [0.757, 6.039, 2.557], [1.8, 5.912, 6.534], [3.168, 7.013, 3.212], [0.333, 1.036, 7.767]], "Si": [[7.19, 5.783, 7.043], [8.509, 3.511, 5.447], [0.024, 2.668, 7.853], [7.358, 1.528, 9.056], [8.665, 4.253, 9.401], [7.944, 7.264, 9.29], [1.609, 4.203, 6.004], [8.496, 3.468, 2.434], [9.777, 0.495, 2.024], [6.043, 3.072, 7.063], [0.163, 5.383, 3.998], [6.527, 0.979, 5.824], [8.542, 7.946, 3.583], [9.461, 6.056, 1.475], [2.415, 5.525, 2.955]]}}, "structure_relaxed_by_dft": {"cubic_cell_side_angstrom": 9.988, "positions_angstrom": {"C": [[9.905, 7.21, 9.957], [4.539, 9.226, 1.74], [5.667, 1.328, 2.202], [8.671, 1.338, 4.09], [7.26, 5.493, 8.906], [2.831, 4.963, 8.736], [9.402, 0.144, 4.424], [3.576, 4.059, 7.954], [2.756, 8.156, 0.391], [3.013, 3.32, 6.904], [5.017, 3.9, 8.461], [5.22, 7.46, 0.24], [5.863, 8.348, 6.375], [6.667, 9.414, 0.665], [8.632, 6.458, 6.09], [4.918, 2.974, 9.686], [4.869, 6.188, 9.572], [6.488, 9.061, 5.416], [3.621, 2.547, 0.394], [6.727, 3.687, 2.113], [1.764, 2.562, 1.976], [7.844, 0.083, 0.151], [9.947, 9.635, 5.593], [3.719, 2.185, 6.262], [3.962, 9.303, 2.987], [3.445, 5.978, 9.434], [6.341, 6.909, 4.126], [5.519, 6.33, 5.103], [6.193, 4.699, 2.911], [6.131, 2.513, 0.148], [1.15, 6.484, 9.456], [3.356, 8.161, 3.699], [2.558, 6.803, 6.4], [3.17, 0.941, 6.135], [0.415, 4.272, 8.663], [5.034, 2.782, 4.222], [5.716, 6.884, 6.463], [5.256, 4.183, 3.919], [9.248, 9.683, 0.393], [5.1, 2.357, 5.657], [3.273, 8.664, 5.079], [1.375, 1.3, 1.596], [4.663, 7.889, 7.075], [3.362, 7.878, 6.275], [6.177, 2.444, 1.601], [3.227, 1.234, 0.067], [4.937, 1.544, 3.428], [0.247, 9.959, 6.979], [2.423, 6.925, 9.792], [7.998, 6.654, 2.416], [1.376, 5.171, 8.869], [2.112, 0.557, 0.646], [5.658, 0.057, 1.476], [5.722, 5.241, 9.049], [2.885, 3.281, 1.426], [0.257, 8.696, 0.282], [6.515, 8.034, 0.293], [4.198, 0.419, 3.867], [1.725, 9.138, 0.461], [4.136, 8.256, 0.77], [4.958, 5.081, 4.962], [9.31, 6.701, 5.054], [6.822, 6.078, 3.06], [3.573, 0.062, 5.113]], "H": [[2.361, 0.643, 6.784], [4.602, 7.979, 8.149], [1.236, 3.053, 2.785], [8.05, 8.001, 8.046], [4.389, 4.725, 5.808], [0.578, 9.037, 7.494], [0.406, 8.663, 5.395], [3.818, 0.709, 9.305]], "N": [[8.796, 1.779, 2.794], [9.187, 4.404, 1.059], [3.21, 4.51, 1.837], [8.603, 2.663, 8.803], [0.037, 3.489, 6.233], [8.944, 4.212, 3.891], [6.955, 8.218, 4.325], [9.521, 9.32, 3.239], [7.881, 1.925, 5.04], [7.249, 4.179, 6.416], [6.605, 1.448, 7.525], [1.706, 4.651, 4.359], [0.775, 6.086, 2.58], [1.795, 5.904, 6.558], [3.205, 6.974, 3.226], [0.334, 1.053, 7.654]], "Si": [[7.209, 5.796, 7.041], [8.5, 3.532, 5.408], [0.026, 2.685, 7.808], [7.358, 1.576, 9.097], [8.673, 4.258, 9.398], [7.938, 7.24, 9.329], [1.63, 4.196, 5.99], [8.502, 3.529, 2.38], [9.755, 0.529, 1.942], [6.055, 3.088, 7.073], [0.189, 5.399, 4.014], [6.511, 0.981, 5.847], [8.494, 7.968, 3.546], [9.485, 6.081, 1.49], [2.432, 5.527, 2.948]]}}, "run_times": ["melt and quenches on learned NEPs in LAMMPS, and an anneal on PET-MAD-S 1.6, 6 runs (103 to 108 atoms): 2,994 to 4,985 s each on 4 vCPUs (AMD EPYC, Intel Xeon).", "r²SCAN+rVV10 relaxation in VASP, 5 runs (103 to 108 atoms): 191 to 1,094 s each on 16 vCPUs (AMD EPYC, Intel Xeon).", "r²SCAN response to a field in VASP, 2 runs (107 to 108 atoms): 2,849 to 2,909 s each on 16 vCPUs (AMD EPYC).", "a step, with no result, 2 runs: 6,232 to 10,564 s each on 16 vCPUs (AMD EPYC).", "r²SCAN+rVV10 force constants in VASP, 2 runs (107 to 108 atoms): 541 to 682 s each on 16 vCPUs (AMD EPYC).", "r²SCAN+rVV10 elastic constants in VASP, 4 runs (103 to 108 atoms): 604 to 955 s each on 16 vCPUs (AMD EPYC, Intel Xeon).", "HSE06 levels in VASP, 3 runs (107 to 108 atoms): 88 to 129 s each on 16 vCPUs (AMD EPYC).", "r²SCAN optical spectrum in VASP, 3 runs (107 to 108 atoms): 264 to 536 s each on 16 vCPUs (AMD EPYC, Intel Xeon).", "r²SCAN response to a field in VASP, with no result: 40 s on 16 vCPUs (Intel Xeon).", "r²SCAN+rVV10 elastic constants in VASP, with no result: 280 s on 16 vCPUs (AMD EPYC)."]}